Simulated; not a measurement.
{"formula": "Rb4I3Br", "space_group": "Cmmm", "property": "effective masses", "method": {"name": "r²SCAN+rVV10 without spin–orbit coupling or phonons, as the bare bands' conductivity masses, averaged over each edge's carriers at 300 K", "program": "The DFT code and BoltzTraP2 26.3.1", "known_error": "We have no test on bands as narrow as its holes', whose masses depend strongly on the functional, and whose real carriers often hop as small polarons, while in our tests the electrons' masses of 12 semiconductors were 8% off HSE06's."}, "notes": ["A carrier's mass is the harmonic mean over directions.", "The distance to the next band is the least at one k-point, among the states within 0.1 eV of the edge.", "Spin–orbit coupling on its heavy atoms can change the masses markedly.", "The remaining notes are on the crystal's structure and ground state.", "The gap of a halide in r²SCAN+rVV10 is typically 25 to 35% too narrow, by our tests.", "With spin–orbit coupling a gap in r²SCAN+rVV10 is usually too narrow, so it needn't be nearer the real one than the gap without."], "structure": {"cell": {"a": 10.177, "b": 14.387, "c": 5.085}, "sites": [["Rb", "4g", 0.2383, 0, 0], ["Rb", "4j", 0, 0.2438, 0.5], ["I", "2c", 0.5, 0, 0.5], ["I", "4e", 0.25, 0.25, 0], ["Br", "2d", 0, 0, 0.5]], "relaxed_in": "r²SCAN+rVV10", "starting_structure": "a calculated one from the Alexandria database"}, "values": {"electron_mass_mₑ": 0.36, "electron_density_of_states_mass_mₑ": 0.35, "effective_density_of_conduction_states_at_300_K_per_cm3": 5.2e+18, "conduction_bottom_at": "Γ", "distance_to_the_next_conduction_band_eV": 0.71, "hole_mass_mₑ": 3.8, "hole_masses_by_direction_mₑ": {"along c": 1.9, "along b": 7.2, "along a": 8.5}, "hole_density_of_states_mass_mₑ": 4.0, "effective_density_of_valence_states_at_300_K_per_cm3": 2e+20, "valence_top_at": "Γ", "distance_to_the_next_valence_band_eV": 0.0}, "ground_state": {"method": "r²SCAN+rVV10", "program": "dft", "energy_above_hull_meV_per_atom": 7, "magnetic_order": "none"}, "run_times": {"this_property": ["r²SCAN+rVV10 single point with band energies (8 atoms, 32 k-points, bands at 33 k-points): 21 s on 4 vCPUs (Intel Xeon).", "r²SCAN+rVV10 single point with band energies, 5 runs (8 atoms, 32 k-points): from 6 s (bands at 96 k-points) to 28 s (bands at 320 k-points) on 16 vCPUs, summing to 74 s.", "BoltzTraP2, band interpolation and Boltzmann transport (8 atoms, 8 bands, 290 irreducible k-points): 8 s on 4 vCPUs (AMD EPYC).", "Together these used 22 vCPU-minutes."]}}